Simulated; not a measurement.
{"formula": "MgTiNi2Bi2", "space_group": "I-42d", "property": "lattice thermal conductivity", "of": {"temperature_K": 600}, "method": {"name": "the phonons' Boltzmann equation with three-phonon, four-phonon and isotope scattering, and wave-like tunnelling between branches, on forces from r²SCAN", "program": "The DFT code, phono3py 4.13 and FourPhonon 1.3, with our own scripts for the force constants", "known_error": "In our test of r²SCAN near 300 K on 44 crystals that are bonded in three dimensions, it lay typically 13% above single crystals' measured values and 50% above polycrystals', and one in ten was off by a factor of 2."}, "notes": ["The crystal is taken as perfectly ordered, and any mixing of its elements on one kind of site, as in a solid solution, would usually lower the conductivity, and greatly if their masses differ widely.", "The conductivity is a mean over directions, for the perfect lattice as it is at 0 K, whether or not that survives to this temperature.", "The force constants were fitted to the forces in 118 randomly displaced supercells, with Born charges found by perturbation theory with r²SCAN.", "The strongest bonds set the cubic forces' share, which says little of a loosely held atom.", "The carriers' medians are weighted by the heat that each mode carries, and that of the free path needn't be the product of the other two. These medians follow whichever modes still carry the heat, so more scattering can raise them.", "Branches are counted from the lowest at each wavevector.", "The phonons' mesh has 810 wavevectors, and a listed mode's share of the heat is that of all its equivalent wavevectors together. The modes nearest Γ also stand for the longer waves that the mesh misses, so their shares, and those of the lowest frequencies, depend on the mesh.", "Tunnelling between branches is in the conductivity, and is left out of the shares of the heat and of the medians.", "Wavevectors q are in the reciprocal axes of the conventional cell.", "The vibrations are calculated without spin–orbit coupling, which can shift them with such heavy atoms.", "The remaining notes are on the crystal's structure and ground state.", "Without spin–orbit coupling, the gap in r²SCAN of a compound of Pb, Bi or Po can be far wider than the real one, as it is in PbTe and Bi₂Te₃."], "structure": {"cell": {"a": 6.1, "c": 12.234}, "sites": [["Mg", "4a", 0, 0, 0], ["Ti", "4b", 0, 0, 0.5], ["Ni", "8d", 0.272, 0.25, 0.125], ["Bi", "8c", 0, 0, 0.2455]], "relaxed_in": "r²SCAN", "starting_structure": "a calculated one from the Open Quantum Materials Database"}, "values": {"conductivity_W_per_m_K": 3.2, "conductivity_by_axis_W_per_m_K": {"a": 3.3, "b": 3.3, "c": 3.1}, "isotopically_pure_conductivity_W_per_m_K": 3.3, "conductivity_in_100_nm_grains_W_per_m_K": 2.4, "conductivity_by_axis_within_one_100_nm_grain_W_per_m_K": {"a": 2.4, "b": 2.4, "c": 2.3}, "frequency_below_which_heat_is_carried_in_100_nm_grains_cm-1": {"50%": 58, "90%": 95}, "percent_of_heat_by_the_lowest_three_branches_in_100_nm_grains": 74, "lattice_thermal_diffusivity_mm2_per_s": 1.5, "isochoric_heat_capacity_MJ_per_m3_K": 2.15, "heat_carriers": {"median_free_path_nm": 28, "median_speed_km_per_s": 2.2, "median_lifetime_ps": 11, "percent_of_heat_capacity_that_carries_half_the_heat": 1.1}, "frequency_below_which_heat_is_carried_cm-1": {"50%": 52, "90%": 89}, "percent_of_heat_by_frequency_cm-1": {"0 to 20": 8, "20 to 40": 25, "40 to 60": 29, "60 to 80": 24, "80 to 100": 9, "100 to 120": 3, "over 120": 2}, "percent_of_heat_by_branch": {"1": 26, "2": 24, "3": 30, "4": 4, "5": 2, "6": 2, "7 to 36": 12}, "modes_that_carry_the_most_heat": [{"branch": 3, "at": "q = (1/9, 0, 1/5)", "equivalent_wavevectors": 8, "frequency_cm-1": 35, "speed_km_per_s": 4.2, "lifetime_ps": 24, "percent_of_heat": 3.8}, {"branch": 3, "at": "q = (1/9, 1/9, 1/5)", "equivalent_wavevectors": 8, "frequency_cm-1": 44, "speed_km_per_s": 4.1, "lifetime_ps": 24, "percent_of_heat": 3.4}, {"branch": 3, "at": "q = (1/9, 0, 0)", "equivalent_wavevectors": 4, "frequency_cm-1": 27, "speed_km_per_s": 4.4, "lifetime_ps": 31, "percent_of_heat": 3.4}, {"branch": 3, "at": "q = (2/9, 1/9, 1/5)", "equivalent_wavevectors": 16, "frequency_cm-1": 61, "speed_km_per_s": 3.7, "lifetime_ps": 11, "percent_of_heat": 2.2}, {"branch": 1, "at": "q = (1/9, 0, 1/5)", "equivalent_wavevectors": 8, "frequency_cm-1": 20, "speed_km_per_s": 2.4, "lifetime_ps": 41, "percent_of_heat": 2.2}, {"branch": 2, "at": "q = (1/9, 0, 0)", "equivalent_wavevectors": 4, "frequency_cm-1": 15, "speed_km_per_s": 2.4, "lifetime_ps": 65, "percent_of_heat": 2.2}, {"branch": 3, "at": "q = (1/9, 1/9, 0)", "equivalent_wavevectors": 4, "frequency_cm-1": 37, "speed_km_per_s": 4.1, "lifetime_ps": 24, "percent_of_heat": 1.9}, {"branch": 1, "at": "q = (1/9, 0, 0)", "equivalent_wavevectors": 4, "frequency_cm-1": 15, "speed_km_per_s": 2.4, "lifetime_ps": 60, "percent_of_heat": 1.9}], "heat_capacity_weighted_anharmonic_linewidth_percent_of_frequency": 1.7, "cubic_forces_at_classical_thermal_displacements_percent_of_harmonic": 22, "four_phonon_percent_of_heat_carrying_phonons_scattering": 10, "tunnelling_percent_of_conductivity": 6}, "ground_state": {"method": "r²SCAN", "program": "dft", "energy_above_hull_meV_per_atom": 0, "magnetic_order": "none"}, "notes_on_the_results": {"notes": ["The conductivity would be 12% higher without four-phonon scattering, and 1% lower in the relaxation-time approximation.", "Our own correction for the longest sound waves, which phono3py's mesh samples poorly, gives 10% of the conductivity.", "The grains' walls are taken to scatter every phonon. The conductivity in grains includes 0.20 W/(m K) of tunnelling, which was calculated again with the walls' scattering added to the modes' widths. The values by axis within one grain include tunnelling.", "Tunnelling isn't calculated again for the mean values without four-phonon scattering and with one isotope of each element, but is held at 0.20 W/(m K).", "By the fitted force constants, the lowest optical mode at Γ is 78 cm⁻¹, moving the atoms mostly perpendicular to c, with 86% of its kinetic energy on Bi; and the lowest mode of the waves that double the cell, at the zone-boundary point q = (0, 0, 1), is 56 cm⁻¹, moving the atoms mostly perpendicular to c, with 76% of its kinetic energy on Bi and 16% on Ni. A mode can be low because its atoms are heavy, so these shares needn't show which atom is held most loosely.", "A separate calculation of its harmonic spectrum, by frozen waves, found no imaginary mode at its own wavevectors."]}, "run_times": {"this_property": ["Drawing of randomly displaced supercells: 2 s on 4 vCPUs (AMD EPYC).", "r²SCAN single point, 122 runs: from 20 s (36 atoms, 32 k-points) to 2.3 min (60 atoms, 60 k-points) on 16 vCPUs, summing to 93 min.", "r²SCAN DFPT permittivity and Born charges with their ground state (12 atoms, 200 k-points, further k-points of its own for the field's response): 70 s on 16 vCPUs (AMD EPYC).", "phono3py and FourPhonon, phonon Boltzmann transport with three-phonon scattering and randomly sampled four-phonon processes, after a fit of force constants to given forces (12 atoms, 810 three-phonon q-points): 3.9 min on 16 vCPUs (AMD EPYC).", "Together these used 26 vCPU-hours."]}}